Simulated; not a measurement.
{"property": "binding energies and charge levels of a defect pair", "host": "In₀.₅Ga₀.₅As, with In and Ga in alternate (001) planes (the real alloy is mostly random)", "formula": "InGaAs2", "space_group": "P-4m2", "defect": "Te on a site of As next to a vacancy of In", "symbol": "Te_As–v_In", "method": "The defects' values and the gaps are calculated by DFT, and not measured. The main ones are the hybrid HSE06's, with r²SCAN's beside them where those were obtained. The program is the DFT code (and for some runs version 0.2.0), a plane-wave PAW code, at 420 eV, with one mean-value k-point in each supercell. In every functional the cell is held at r²SCAN's lattice, and the host's sites and the distances between them are r²SCAN's. At each charge r²SCAN relaxed many starts in the small cell (sites, bonds made or broken, spins and random moves), and the best of those in the main cell. HSE06 then relaxed the best few at the charges that might be stable, with further starts where a carrier might settle on one atom. In the main cell the lowest states' energies add r²SCAN's change from that k-point to a 2×2×2 mesh. Charged cells have Kumagai and Oba's correction (Phys. Rev. B 89, 195205), by our own code, with the static permittivity. Band edges are the perfect crystal's in the same functional, a hybrid's from a coarse mesh plus r²SCAN's change to a fine one, and they aren't shifted to the measured gap. As a check of the size, r²SCAN's lowest structures were relaxed again in the large cell. There is no spin–orbit coupling, dispersion term or vibrational energy. Each run's spin is collinear and fixed. Open shells with no net spin were tried only on dangling bonds in a covalent crystal, or where some moments had turned over by themselves. Holes on separate anions were mostly tried only with parallel spins, so their net spin is undecided.", "known_error": "Against 60 measured levels of pairs, most of them in Si and none a deep one in an oxide, this method's HSE06 missed by 0.09 eV on average and by at most 0.42, so close levels or spins may be in the wrong order, and 14 of the 60 came out metastable or at or beyond a band's edge. Against 18 measured binding energies HSE06 missed by 0.21 eV on average and by at most 0.74, nearly always binding too strongly. Other functionals' values weren't checked against measurements. Levels in wide-gap oxides and nitrides are probably less sure, since they move with the share of exact exchange. The large cell moved about 95% of r²SCAN's levels and bindings by 0.09 eV or less, though it tends to move a layered host's further. Searching 61 defects again, with three times the random moves, found a lower state in HSE06 for 5 of them, by 0.2 to 0.5 eV, and at 7 of 183 stable charges.", "definitions": "The two parts are nearest neighbours of their kinds of site, and an interstitial lies beside its partner or on an atom beside it. A binding energy is the separate parts' energy less the pair's, so it's positive where they attract. At a fixed charge the parts share it in the cheapest way that their counted states allow, which may leave a hole (h⁺) or an electron (e⁻) to the crystal. At a given Fermi level each has its own stable charge, and electrons come and go at that level. A neutral defect is the lowest of its neutral state and its charged ones with their carriers given to the crystal, at the band's edge or self-trapped. Each charge has the lowest sites, shape and spin that were found for it, so a level may join states on unlike sites. Levels are thermodynamic. Stable charges, structures and unlabelled values are HSE06's. A level at or just beyond an edge is of a localised state, and may lie inside the real gap, above all where HSE06's is too narrow. Another functional's values are for the same charges, from its own valence band, and may lie outside its own gap. They're left out where no such state was obtained in it, or its lowest isn't counted. A state isn't counted if a carrier has over 30% of its weight spread on the far half of the atoms, so shallow, hydrogen-like levels are missing, and such a donor or acceptor shows as charged across the gap. Nor is one in which the host breaks down at an extreme charge, by joining its anions with more holes than the parts bring or by further atoms leaving their sites, though most that have a milder charge's shape do count, as do most pairs with v_O at +2. Such states weren't searched in full. A state's energy is its cell's less the perfect cell's, with its electrons exchanged at the valence band's top and no reservoir for its atoms. Its nearest atoms are in Å from its middle. An atom's moment is the spin in its share of the cell, which can be a neighbour's dangling bond's. A small v is a vacancy.", "notes_with_values_in_HSE06_unless_they_name_another_method": ["Some of these results are doubtful; see the notes after them."], "band_gap_eV": {"HSE06": 0.63, "r2SCAN": 0.29}, "binding_energies": {"at_fixed_charge": [{"reaction": "Te_As(+1) + v_In(-1) → Te_As–v_In(0)", "binding_eV": {"HSE06": 0.85, "r2SCAN": 0.83, "r2SCAN_in_the_large_cell": 0.79}}, {"reaction": "Te_As(+1) + v_In(-2) → Te_As–v_In(-1)", "binding_eV": {"HSE06": 1.1, "r2SCAN": 1.08, "r2SCAN_in_the_large_cell": 1.06}}, {"reaction": "Te_As(+1) + v_In(-2) + e⁻ → Te_As–v_In(-2)", "binding_eV": {"HSE06": 1.28}}], "by_fermi_level_in_HSE06": [{"fermi_level": "the valence band's top", "reaction": "Te_As(+1) + v_In(0) + e⁻ → Te_As–v_In(0)", "binding_eV": {"HSE06": 0.78}}, {"fermi_level": "mid-gap", "reaction": "Te_As(+1) + v_In(-1) + e⁻ → Te_As–v_In(-1)", "binding_eV": {"HSE06": 0.95}}, {"fermi_level": "the conduction band's bottom", "reaction": "Te_As(+1) + v_In(-2) + e⁻ → Te_As–v_In(-2)", "binding_eV": {"HSE06": 1.28}}], "between_neutral_defects_in_HSE06": {"binding_eV": {"HSE06": 1.41}, "with_their_carriers_in_the_crystal": ["Te_As(+1)"]}, "further_apart_in_r2SCAN": {"charge": -2, "about": "Some pairings beyond nearest neighbours, on the nearest pair's kinds of site, each relaxed once at its spin, with no search. A negative energy means that it's bound more strongly.", "pairings": [{"sites_apart_Å": 4.8, "energy_above_the_nearest_pair_eV": {"r2SCAN": 0.55}}, {"sites_apart_Å": 4.91, "energy_above_the_nearest_pair_eV": {"r2SCAN": 0.55}}]}}, "stable_charges_in_HSE06": [0, -1, -2], "charge_transition_levels": [{"transition": "(0/-1)", "above_valence_band_eV": {"HSE06": 0.21, "r2SCAN": 0.06, "r2SCAN_in_the_large_cell": 0.06}, "below_conduction_band_in_HSE06_eV": 0.41}, {"transition": "(-1/-2)", "above_valence_band_eV": {"HSE06": 0.45, "r2SCAN": 0.32, "r2SCAN_in_the_large_cell": 0.32}, "below_conduction_band_in_HSE06_eV": 0.18}], "parts_alone": {"Te_As": {"stable_charges_in_HSE06": [1], "charge_transition_levels": []}, "v_In": {"stable_charges_in_HSE06": [0, -1, -2], "charge_transition_levels": [{"transition": "(0/-1)", "above_valence_band_eV": {"HSE06": 0.07}, "below_conduction_band_in_HSE06_eV": 0.56}, {"transition": "(-1/-2)", "above_valence_band_eV": {"HSE06": 0.46, "r2SCAN": 0.32, "r2SCAN_in_the_large_cell": 0.33}, "below_conduction_band_in_HSE06_eV": 0.17}], "levels_at_or_just_beyond_an_edge_in_HSE06": [{"transition": "(-2/-3)", "above_valence_band_eV": {"HSE06": 0.65, "r2SCAN": 0.5, "r2SCAN_in_the_large_cell": 0.5}, "below_conduction_band_in_HSE06_eV": -0.02}]}}, "states": [{"method": "HSE06, with r²SCAN's change to the finer mesh in its energy", "charge": 1, "stable_for_fermi_levels_eV": null, "net_spin_μB": 1, "structure": "One As lies between the sites, with 1 Ga at 2.59 Å, 2 As at 2.60 to 3.12 Å and 1 In at 2.80 Å. One Te lies on a 4-fold site of As, with 2 Ga at 2.67 to 2.68 Å and 1 In at 2.80 Å. A 4-fold site of In is empty, 1.51 Å from the As and 2.35 Å from the Te. A 4-fold site of As is empty, 1.36 Å from the As and 4.15 Å from the Te. The two empty sites are 2.62 Å apart. Those two atoms are 3.50 Å apart. Its largest moments, in μB, are 0.35 on As and 0.17 on As.", "energy_eV": {"HSE06": 3477.654}, "of_which_Kumagai_Oba_correction_eV": 0.025}, {"method": "HSE06, with r²SCAN's change to the finer mesh in its energy", "charge": 0, "stable_for_fermi_levels_eV": [0.0, 0.21], "net_spin_μB": 2, "structure": "One Te lies 0.38 Å from a 4-fold site of As, with 2 Ga at 2.69 Å and 1 In at 2.84 Å. A 4-fold site of In is empty, 2.25 Å from the Te. Its largest moments, in μB, are 0.63 on As, 0.30 on As and 0.29 on As.", "energy_eV": {"HSE06": 3477.345}, "of_which_Kumagai_Oba_correction_eV": 0, "nearest_atoms": ["Te 0.00 0.86 0.72", "As 1.74 -0.89 -2.23", "As -1.75 -0.89 -2.23", "As 0.00 -2.91 0.90", "Ga -2.14 1.21 2.30", "Ga 2.15 1.21 2.30", "In 0.00 3.28 -0.76"], "next_state_found": {"method": "HSE06, with r²SCAN's change to the finer mesh in its energy", "higher_by_eV": {"HSE06": 0.15}, "net_spin_μB": 0, "structure": "One Te lies 0.30 Å from a 4-fold site of As, with 2 Ga at 2.68 Å and 1 In at 2.80 Å. A 4-fold site of In is empty, 2.32 Å from the Te."}}, {"method": "HSE06, with r²SCAN's change to the finer mesh in its energy", "charge": -1, "stable_for_fermi_levels_eV": [0.21, 0.45], "net_spin_μB": 1, "structure": "One Te lies 0.33 Å from a 4-fold site of As, with 2 Ga at 2.68 Å and 1 In at 2.80 Å. A 4-fold site of In is empty, 2.29 Å from the Te. Its largest moments, in μB, are 0.28 on As and 0.28 on As.", "energy_eV": {"HSE06": 3477.558}, "of_which_Kumagai_Oba_correction_eV": 0.131, "nearest_atoms": ["Te 0.00 0.90 0.71", "As 0.00 -2.67 0.73", "As 1.73 -0.90 -2.23", "As -1.73 -0.90 -2.23", "Ga -2.13 1.17 2.31", "Ga 2.13 1.17 2.31", "In 0.00 3.29 -0.75"], "next_state_found": {"method": "HSE06, with r²SCAN's change to the finer mesh in its energy", "higher_by_eV": {"HSE06": 0.05}, "net_spin_μB": 1, "structure": "One Te lies 0.39 Å from a 4-fold site of As, with 2 Ga at 2.68 Å and 1 In at 2.84 Å. A 4-fold site of In is empty, 2.25 Å from the Te. Its largest moments, in μB, are 0.62 on As."}}, {"method": "HSE06, with r²SCAN's change to the finer mesh in its energy", "charge": -2, "stable_for_fermi_levels_eV": [0.45, 0.63], "net_spin_μB": 0, "structure": "One Te lies 0.33 Å from a 4-fold site of As, with 2 Ga at 2.68 Å and 1 In at 2.80 Å. A 4-fold site of In is empty, 2.29 Å from the Te.", "energy_eV": {"HSE06": 3478.007}, "of_which_Kumagai_Oba_correction_eV": 0.408, "nearest_atoms": ["Te -0.90 0.00 -0.71", "As 0.91 1.73 2.11", "As 0.91 -1.74 2.14", "As 2.67 0.00 -0.71", "Ga -1.16 2.14 -2.29", "Ga -1.16 -2.15 -2.29", "In -3.28 0.00 0.77"]}], "search": {"charges_tried": [-4, -3, -2, -1, 0, 1, 2], "r2SCAN_relaxations_in_the_small_cell": 330, "r2SCAN_relaxations_in_the_main_cell": 77, "HSE06_relaxations": 7}, "host_crystal": {"lattice": "relaxed in r²SCAN", "primitive_cell_Å": ["4.1527 0.0000 0.0000", "0.0000 4.1527 0.0000", "0.0000 0.0000 5.9236"], "atoms_Å": ["In 0.0000 0.0000 0.0000", "Ga 2.0764 2.0764 2.9618", "As 0.0000 2.0764 1.5987", "As 2.0764 0.0000 4.3249"], "static_permittivity_in_r2SCAN_xx_yy_zz": [13.7, 13.7, 13.3], "supercells": {"small": {"atoms": 64, "nearest_image_Å": 11.7}, "main": {"atoms": 216, "nearest_image_Å": 17.6, "matrix": [[3, -3, 0], [3, 3, 0], [0, 0, 3]], "k_point": [0.23, -0.23, -0.25]}, "large": {"atoms": 408, "nearest_image_Å": 24.2}}}, "notes_on_the_results": {"notes_with_values_in_HSE06_unless_they_name_another_method": ["In r²SCAN, at some Fermi levels, the atoms of v_In are lower as another defect of charge +1, which isn't counted. There: One As lies on a 4-fold site of In, with 3 As at 2.48 to 2.54 Å. A 4-fold site of As is empty, 2.52 Å from the As. Of the host's other atoms, these have drawn together: In–Ga from 4.17 to 3.00 Å."]}, "run_times": ["search of many r²SCAN relaxations, four at a time, in the small cell, 12 runs (63 to 64 atoms): 1,571 to 3,030 s each on 16 vCPUs (AMD EPYC, Intel Xeon).", "r²SCAN relaxation, in the main cell, 80 runs: 7 to 25 s each on one H100.", "HSE06 band edges, in the primitive cell (4 atoms): 13 s on 32 vCPUs (AMD EPYC).", "r²SCAN band edges, in the primitive cell, 2 runs (4 atoms): 5 to 14 s each on 32 vCPUs (AMD EPYC).", "HSE06 relaxation, in the main cell, 8 runs: 20 to 68 s each on one H100.", "r²SCAN single point, in the main cell on 2×2×2 k-points, 19 runs: 12 to 27 s each on one H100.", "r²SCAN single point, in the main cell, 6 runs: 6 to 10 s each on one H100.", "r²SCAN relaxation, in the large cell, 4 runs: 15 to 36 s each on one H100."]}